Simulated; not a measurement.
{"formula": "ZrAu5", "space_group": "P-62m", "property": "orbital make-up of the electronic states", "method": {"name": "r²SCAN, with Löwdin's projections of the states", "program": "our DFT code", "known_error": "In our tests on 61 crystals, our DFT code and VASP agreed within 0.05 eV on a centre and 1 point on a share nine times in ten, but another choice of orbitals often changes a share by 10 to 60% of itself, and typically moves a centre by 0.1 eV, or by 0.3 for an early metal's d and 0.7 for a metal's p."}, "notes": ["Our DFT code projects the states on free atoms' orbitals, made orthogonal by Löwdin's method, and our own script averages over energy, so counts and shares are approximate.", "A shell's centre is the mean energy of the middle 80% of its filled states, over all its element's atoms, and its marks are the means around their 10% and 90% points. Its count includes its share of the bonds, so a formally empty shell has one too.", "Energies are from the Fermi level, and states are counted down to −12 eV, or −17 for Zr 4d. A shell may have gaps between its marks, so its centre is a mean and needn't be a level. Weight in a distant band can pull a mark far out, and the centre too.", "Densities of states are of both spins, and are converged to about 5%, except beside narrow peaks and in dips. Those at the Fermi level are averaged over about 0.1 eV, so beside a steep edge they take in its tail.", "The rest of the states lies in shells that aren't named, such as most elements' outer s, or in no orbital, as between the atoms. Most metals' empty p shells aren't projected on, so their neighbours' counts and shares take in part of that weight.", "These states are calculated without spin–orbit coupling, which would split Au 5d."], "values": {"filled_shells": {"Zr 4d": {"electrons_per_atom": 3.1, "centre_eV": -2.91, "lower_mark_eV": -6.6, "upper_mark_eV": -0.3}, "Au 5d": {"electrons_per_atom": 9.7, "centre_eV": -4.71, "lower_mark_eV": -6.5, "upper_mark_eV": -2.8}}, "states_at_the_fermi_level_per_eV_per_atom": 0.64, "mean_states_per_eV_per_atom_in_ranges_from_the_fermi_level": {"−1.5 to 0 eV": 0.39, "−0.3 to 0 eV": 0.46, "0 to 0.3 eV": 0.56, "0 to 1.5 eV": 0.34}, "shares_at_the_fermi_level_percent": {"Zr 4d": 43, "Au 5d": 18, "the rest": 39}, "states_at_the_fermi_level_per_eV_per_atom_of_its_element": {"Zr 4d": 1.68, "Au 5d": 0.14}}, "structure": {"cell": {"a": 5.028, "c": 4.952}, "sites": [["Zr", "1a", 0, 0, 0], ["Au", "2c", "1/3", "2/3", 0], ["Au", "3g", 0.3258, 0, 0.5]], "relaxed_in": "r²SCAN", "starting_structure": "a calculated one from the Alexandria database"}, "ground_state": {"method": "r²SCAN", "program": "our DFT code", "energy_above_hull_meV_per_atom": 54, "magnetic_order": "none"}, "notes_on_the_results": {"notes": ["Within 1.5 eV of the Fermi level the density of states, per eV and atom and averaged over about 0.1 eV, is highest (0.66) at +0.05 eV. It stays above half of that from −0.78 to +0.38 eV. Within 1.5 eV of the Fermi level it is lowest (0.21) at +0.70 eV."]}, "run_times": {"this_property": ["Our DFT code, r²SCAN single point with density of states (6 atoms, 448 k-points, 2,925-point k-mesh for the density of states): 39 s on 4 vCPUs (AMD EPYC)."]}}